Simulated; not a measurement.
{"formula": "KSb(PO4)2", "space_group": "R-3", "property": "electric field gradients and quadrupole couplings", "method": {"name": "r²SCAN", "program": "dft", "known_error": "In our tests on 74 crystals, 83 quadrupole couplings of various elements lay typically 10% from the measured ones, and within 25% four times in five, though small ones can be far off."}, "notes": ["The gradients are for atoms at rest. Vzz is the tensor's principal value of largest size. A coupling is the size of eQVzz/h, for the isotope's tabulated quadrupole moment Q (Stone, IAEA, INDC(NDS)-0833, 2021). A site's number counts its element's sites in the structure's order.", "Spin–orbit coupling is left out, which can move the gradients at and beside Sb. In our tests it moved some heavy elements' by next to nothing, and Bi's in Bi₂Se₃ by over half.", "The remaining notes are on the crystal's structure and ground state.", "The gap in r²SCAN is typically 20 to 30% too narrow, by our tests."], "structure": {"cell": {"a": 4.784, "c": 25.423}, "sites": [["K", "3a", 0, 0, 0], ["Sb", "3b", 0, 0, 0.5], ["P", "6c", 0, 0, 0.2355], ["O", "6c", 0, 0, 0.2936], ["O", "18f", 0.017, 0.3787, 0.8792]], "relaxed_in": "r²SCAN", "starting_structure": "a calculated one from the Materials Project"}, "values": {"sites": {"K": {"Vzz_1e21_V_per_m2": 2.68, "asymmetry": 0.0, "isotope": "39K", "quadrupole_coupling_size_MHz": 3.91, "highest_NQR_line_MHz": 1.95}, "Sb": {"Vzz_1e21_V_per_m2": -1.02, "asymmetry": 0.0, "Vzz_axis": "along c", "isotope": "121Sb", "quadrupole_coupling_size_MHz": 13.4, "highest_NQR_line_MHz": 4.03}, "P": {"Vzz_1e21_V_per_m2": -5.76, "asymmetry": 0.0}, "O1": {"Vzz_1e21_V_per_m2": 7.26, "asymmetry": 0.0, "isotope": "17O", "quadrupole_coupling_size_MHz": 4.49, "highest_NQR_line_MHz": 1.35}, "O2": {"Vzz_1e21_V_per_m2": 12.9, "asymmetry": 0.46, "isotope": "17O", "quadrupole_coupling_size_MHz": 8.0, "highest_NQR_line_MHz": 2.31}}}, "ground_state": {"method": "r²SCAN", "program": "dft", "energy_above_hull_meV_per_atom": 0, "magnetic_order": "none"}, "notes_on_the_results": {"notes": ["By Löwdin's projections, Sb's p orbital along the axis of Vzz holds 0.56 electrons, and the two across it 0.55 each on average. These counts move charge from anions to cations, so they compare only between sites with like neighbours, and to about 0.03 electron. In our tests an imbalance of under 0.2 electron followed the gradient poorly."]}, "run_times": {"this_property": ["r²SCAN single point with electric field gradients (12 atoms, 256 k-points): 8 s on 4 vCPUs (AMD EPYC).", "r²SCAN single point (12 atoms, 256 k-points): 10 s on 4 vCPUs (AMD EPYC).", "Together these used 72 vCPU-seconds."]}}